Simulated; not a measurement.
{"formula": "Sc6Sn5", "space_group": "Ibam", "property": "Mössbauer parameters", "of": {"nucleus": "119Sn"}, "method": {"name": "r²SCAN", "program": "dft", "known_error": "In our tests its isomer shifts missed 27 measured ones by 0.12 mm/s on average, and its splittings were typically a quarter off, and too large for tin(II)."}, "notes": ["The parameters are for atoms at rest. Velocities are for the γ ray of 23.87 keV. The splitting has the sign of eQVzz, for the excited level's tabulated quadrupole moment Q of −132 mb (Stone, IAEA, INDC(NDS)-0833, 2021). A site's number counts its element's sites in the structure's order.", "The isomer shift is against CaSnO₃ or SnO₂, from the density at the nucleus by a straight line that is fitted to the measured shifts of 27 sites. How well it ranks similar crystals hasn't been tested.", "Spin–orbit coupling is left out, which can move the gradients at and beside Sn. In our tests it moved some heavy elements' by next to nothing, and Bi's in Bi₂Se₃ by over half.", "Where the asymmetry is near 1, the signs and Vzz's axis say little."], "structure": {"cell": {"a": 8.852, "b": 19.078, "c": 6.089}, "sites": [["Sc", "8g", 0, 0.3061, 0.25], ["Sc", "8j", 0.1153, 0.1417, 0], ["Sc", "8j", 0.238, 0.4388, 0], ["Sn", "4a", 0, 0, 0.25], ["Sn", "8j", 0.0969, 0.5728, 0], ["Sn", "8j", 0.1963, 0.7924, 0]], "relaxed_in": "r²SCAN", "starting_structure": "a calculated one from the Materials Project"}, "values": {"sites": {"Sn1": {"isomer_shift_mm_per_s": 1.86, "quadrupole_splitting_mm_per_s": -1.78, "Vzz_1e21_V_per_m2": 20.1, "asymmetry": 0.65, "Vzz_axis": "along c (towards a neighbouring Sn)"}, "Sn2": {"isomer_shift_mm_per_s": 1.97, "quadrupole_splitting_mm_per_s": 1.42, "Vzz_1e21_V_per_m2": -16.9, "asymmetry": 0.31, "Vzz_axis": "at 19° to its shortest bond (to Sc)"}, "Sn3": {"isomer_shift_mm_per_s": 1.82, "quadrupole_splitting_mm_per_s": 1.13, "Vzz_1e21_V_per_m2": -12.3, "asymmetry": 0.83, "Vzz_axis": "at 32° to its shortest bond (to Sc)"}}, "mean_isomer_shift_mm_per_s": 1.89}, "ground_state": {"method": "r²SCAN", "program": "dft", "energy_above_hull_meV_per_atom": 0, "magnetic_order": "none"}, "notes_on_the_results": {"notes": ["By Löwdin's projections, Sn1's valence shell holds 1.43 s and 3.26 p electrons, of which the p orbital along the axis of Vzz holds 0.86 electrons, and the two across it 1.20 each on average; Sn2's valence shell holds 1.45 s and 3.21 p electrons, of which the p orbital along the axis of Vzz holds 1.19 electrons, and the two across it 1.01 each on average; Sn3's valence shell holds 1.45 s and 3.42 p electrons, of which the p orbital along the axis of Vzz holds 1.20 electrons, and the two across it 1.11 each on average. These counts move charge from anions to cations, so they compare only between sites with like neighbours, and to about 0.03 electron. In our tests such counts followed large changes of a gradient, but not always those of about 10%. In a few test crystals an s electron was worth about +3.6 mm/s of shift, and a p electron −0.4."]}, "run_times": {"this_property": ["r²SCAN single point with electric field gradients, 2 runs (22 atoms): 15 s (200 k-points) and 30 s (384 k-points) on 16 vCPUs (AMD EPYC).", "r²SCAN single point (22 atoms, 200 k-points): 32 s on 16 vCPUs (AMD EPYC).", "Together these used 21 vCPU-minutes."]}}